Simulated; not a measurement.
{"formula": "La2Cu3In5", "space_group": "Ibam", "property": "Bader charges", "method": {"name": "r²SCAN, with Bader's analysis of the density", "program": "our DFT code", "known_error": "In our tests on over 100 crystals, our DFT code's and VASP's mean charges of an element differed by 0.01 e in the median, and by about 0.3 e at most, in perchlorates, where our DFT code's match a calculation with all the electrons."}, "notes": ["Sites are numbered by element in the order of the structure's list, and are given only where an element's atoms differ by 0.05 e or more.", "A Bader charge is not an oxidation state: in a salt it's usually smaller, and in an alloy it also counts how the atoms share the space.", "Our own script averages the atoms' charges, and gives any maximum of the density on a bond between two like atoms of a non-metal or metalloid to those atoms.", "Electrons between the atoms, as in an electride, count as an atom's unless the density has a maximum there."], "values": {"mean_charges_e": {"La": 1.48, "Cu": -0.54, "In": -0.27}, "charges_of_unlike_sites_e": {"Cu1": -0.39, "Cu2": -0.62, "In1": -0.11, "In2": -0.27, "In3": -0.35}, "mean_basin_volumes_Å3": {"La": 24.5, "Cu": 18.6, "In": 24.5}}, "structure": {"cell": {"a": 11.037, "b": 12.828, "c": 6.414}, "sites": [["La", "8j", 0.2492, 0.369, 0], ["Cu", "4a", 0, 0, 0.25], ["Cu", "8j", 0.1273, 0.6252, 0], ["In", "4b", 0.5, 0, 0.25], ["In", "8g", 0, 0.2523, 0.25], ["In", "8j", 0.143, 0.1066, 0]], "relaxed_in": "r²SCAN", "starting_structure": "a calculated one from the Alexandria database"}, "ground_state": {"method": "r²SCAN", "program": "our DFT code", "energy_above_hull_meV_per_atom": 13, "magnetic_order": "none"}, "run_times": {"this_property": ["Our DFT code, r²SCAN single point with Bader charges (20 atoms, 256 k-points): 52 s on 16 vCPUs (Intel Xeon)."]}}